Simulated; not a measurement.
{"formula": "KCaAsO4", "space_group": "Cmcm", "property": "effective masses", "method": {"name": "r²SCAN without spin–orbit coupling or phonons, as the bare bands' conductivity masses, averaged over each edge's carriers at 300 K", "program": "The DFT code and BoltzTraP2 26.3.1", "known_error": "We have no test on bands as narrow as its holes', whose masses depend strongly on the functional, and whose real carriers often hop as small polarons, while in our tests the electrons' masses of 12 semiconductors were 8% off HSE06's."}, "notes": ["A carrier's mass is the harmonic mean over directions.", "The distance to the next band is the least at one k-point, among the states within 0.1 eV of the edge.", "Coordinates of k are in the reciprocal axes of the conventional cell.", "The remaining notes are on the crystal's structure and ground state.", "The gap in r²SCAN is typically 20 to 30% too narrow, by our tests."], "caution": "The crystal's structure or ground state is in some doubt; see the notes after the results.", "values": {"electron_mass_mₑ": 0.49, "electron_masses_by_direction_mₑ": {"along a": 0.45, "along b": 0.51, "along c": 0.52}, "electron_density_of_states_mass_mₑ": 0.48, "effective_density_of_conduction_states_at_300_K_per_cm3": 8.4e+18, "conduction_bottom_at": "Γ", "distance_to_the_next_conduction_band_eV": 1.74, "hole_mass_mₑ": 5.6, "hole_masses_by_direction_mₑ": {"along c": 2.5, "along a": 8.4, "along b": 44}, "hole_density_of_states_mass_mₑ": 12, "effective_density_of_valence_states_at_300_K_per_cm3": 1e+21, "valence_top_at": "near k = (0.18, 1, 0)", "distance_to_the_next_valence_band_eV": 0.0}, "structure": {"cell": {"a": 5.773, "b": 9.569, "c": 7.594}, "sites": [["K", "4c", 0, 0.3158, 0.25], ["Ca", "4a", 0, 0, 0], ["As", "4c", 0, 0.6638, 0.25], ["O", "8f", 0, 0.2313, 0.5734], ["O", "8g", 0.24, 0.5583, 0.25]], "relaxed_in": "r²SCAN", "starting_structure": "a calculated one from the Open Quantum Materials Database"}, "ground_state": {"method": "r²SCAN", "program": "dft", "energy_above_hull_meV_per_atom": 8, "magnetic_order": "none"}, "notes_on_the_results": {"notes": ["The valence band comes within 0.02 eV of its top at Γ too.", "The remaining notes are on the crystal's structure and ground state.", "The crystal lies 8 meV per atom above another structure of this formula, one built by analogy with a form of NaCaAsO₄, in space group Pnma."]}, "run_times": {"this_property": ["r²SCAN single point with band energies, 2 runs (14 atoms, 48 k-points): 15 s (bands at 25 k-points) and 23 s (bands at 52 k-points) on 4 vCPUs (Intel Xeon).", "r²SCAN single point with band energies, 4 runs (14 atoms, 48 k-points): from 5 s (bands at 252 k-points) to 15 s (bands at 271 k-points) on 16 vCPUs, summing to 39 s.", "BoltzTraP2, band interpolation and Boltzmann transport (14 atoms, 7 bands, 572 irreducible k-points): 13 s on 4 vCPUs (AMD EPYC).", "Together these used 14 vCPU-minutes."]}}